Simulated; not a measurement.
{"formula": "Ag2In2SiS6", "space_group": "Cc", "property": "elastic stiffness", "method": {"name": "r²SCAN, from the stresses under strains of about 1% with the atoms relaxed, at 0 K", "program": "dft", "known_error": "In our tests of r²SCAN on semiconductors and insulators without moments, the bulk modulus was typically 6% from the measured one (167 crystals), and the shear modulus 4%, mostly too high (57)."}, "notes": ["The constants are the independent ones, in Voigt's notation, with x along a and y in the plane of a and b.", "The first three moduli are a polycrystal's, as Hill's means of Reuss's and Voigt's bounds, and they give the sound speeds and the Debye temperature. The hydrostatic bulk modulus is a single crystal's, in the limit of zero pressure. The minimum conductivity is Cahill's estimate of what vibrations alone would carry in the same solid fully disordered, at high temperature, and isn't the crystal's.", "An elastically stable crystal can still have unstable vibrations.", "The remaining notes are on the crystal's structure and ground state.", "r²SCAN puts Cu's and Ag's filled d levels too high, so such a compound's gap is typically 0.6 to 1.1 eV too narrow, and can close."], "values": {"bulk_modulus_GPa": 38.2, "shear_modulus_GPa": 17.6, "young_modulus_GPa": 45.7, "poisson_ratio": 0.3, "elastically_stable": true, "elastic_constants_GPa": {"C11": 69.4, "C12": 29.7, "C13": 22.1, "C22": 54.0, "C23": 26.6, "C33": 64.3, "C44": 16.9, "C55": 19.6, "C66": 17.1, "C15": -2.8, "C25": 0.9, "C35": -1.5, "C46": -3.5}, "density_g_per_cm3": 4.34, "hydrostatic_bulk_modulus_GPa": 38.0, "bulk_modulus_bounds_GPa": [38.0, 38.3], "shear_modulus_bounds_GPa": [17.1, 18.0], "universal_anisotropy_index": 0.26, "bulk_over_shear_modulus": 2.17, "young_moduli_along_x_y_z_GPa": [51.5, 35.9, 50.0], "linear_compressibilities_along_x_y_z_per_TPa": [7.31, 10.1, 8.89], "longitudinal_sound_speed_km_per_s": 3.77, "transverse_sound_speed_km_per_s": 2.01, "mean_sound_speed_km_per_s": 2.25, "debye_temperature_K": 235, "minimum_lattice_thermal_conductivity_W_per_m_K": 0.53}, "measured": ["Measured: density 4.443 g/cm³ (monoclinic, X-ray density)."], "structure": {"cell": {"a": 12.247, "b": 7.209, "c": 12.225, "beta": 109.39}, "sites": [["Ag", "4a", 0, 0.0871, 0], ["Ag", "4a", 0.1998, 0.2908, 0.6515], ["In", "4a", 0.019, 0.4055, 0.3023], ["In", "4a", 0.3388, 0.0616, 0.0001], ["Si", "4a", 0.2722, 0.2327, 0.2445], ["S", "4a", 0.0087, 0.2633, 0.4838], ["S", "4a", 0.2021, 0.2564, 0.0613], ["S", "4a", 0.2011, 0.003, 0.7994], ["S", "4a", 0.2231, 0.474, 0.3183], ["S", "4a", 0.393, 0.2293, 0.6156], ["S", "4a", 0.4551, 0.2401, 0.2957]], "relaxed_in": "r²SCAN", "starting_structure": "a calculated one from the Materials Project"}, "ground_state": {"method": "r²SCAN", "program": "dft", "energy_above_hull_meV_per_atom": 0, "magnetic_order": "none"}, "run_times": {"this_property": ["r²SCAN relaxation in a fixed cell for the elastic constants, 9 runs (22 atoms, 32 k-points): from 27 s (4 steps) to 56 s (5 steps) on 16 vCPUs (AMD EPYC), summing to 6.1 min."]}}